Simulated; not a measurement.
{"film": "amorphous sp²-bonded BN", "guest": "La", "charge": "+1", "method": "Plane-wave PAW DFT in our DFT code, at Γ, in fixed periodic cells with one added atom of the guest. Many starts were proposed by a learned potential, and r²SCAN found every structure here, with a cutoff of 330 eV, coarse grids and a held total spin. Energies are single points at those structures, with a free spin and the program's search for lower electronic states, in r²SCAN, r²SCAN+rVV10 and PBEsol at 570 eV, and in HSE06 and DD-PBE0 at 510 eV. (The cutoffs are smooth, and the program's warnings quote their upper ends, 10% higher.) Another method may prefer another site, spin or path than r²SCAN's. DD-PBE0 is PBE0 with 1/ε∞ of exact exchange, here 0.27. A full shell with a wide gap was tested for a magnetic state only in r²SCAN. There is no spin–orbit coupling, and no thermal or zero-point term. A cell's highest filled and lowest empty Kohn–Sham levels are given where they lie at the guest, shifted for its images, which can put them outside the gap.", "cells": "The film is modelled by 5 periodic cells, with no surface, which were chosen from 12 for a low energy and a wide gap. Each was built from chosen groups, with no dangling bond, by Wooten, Winer and Weaire's bond switching on our own rough springs, at a chosen 2.1 g/cm³, so its chemistry is assumed, and a deposited film has more defects. The learned potential PET-MAD-S 1.6 then relaxed each, with or without a brief anneal, and kept whichever of 20 or more local disturbances lowered it, and r²SCAN+rVV10 relaxed it to zero stress. This record uses 3 of them.", "check_against_measurements": "This film and charge haven't been checked. In the method's main check, which it missed, singly charged ions' barriers in SiO₂ and As₂Se₃ were about a quarter too low. Six looser comparisons were from 56% too low to 31% too high, and four disputed or doubtful measurements were missed by factors of 2 to 9.", "known_errors": "Cells' barriers scatter by a median 21% of their mean. A missed chain leaves a barrier too high, and a missed site too low. Searched twice as hard from another seed, 11 barriers under 2.8 eV moved by a mean of 7% (37% at worst). Higher ones are usually too high: 11 moved by a mean of 12% (39% at worst), mostly downwards. The RPA, at r²SCAN's structures, differed from 113 full shells' barriers by a mean of 4%, and VASP's r²SCAN from 14 barriers by 1%. In cells four times as large, 9 barriers at charge +1 moved by a mean of 1.4%, and 3 other saddles weren't found again. Real films have rarer and deeper traps, and other defects, than a few small cells do.", "film_alone": {"atoms_in_a_cell": {"B": 66, "N": 66}, "density_g_per_cm3": 2.14, "r²SCAN_permittivity_at_Γ_as_a_median_of_three_cells": {"static": 5.74, "optical": 3.69}, "gap_at_Γ_eV": {"r²SCAN": 2.53, "r²SCAN+rVV10": 2.5, "PBEsol": 1.99, "HSE06": 3.39, "DD-PBE0": 4.33}, "flaws_summed_over_these_cells": {"B with 4 bonds": 2}}, "definitions": "A cell's barrier is the highest top on the lowest chain of hops found that takes the guest from its lowest site to a site at least 10 Å away, and counts from the lowest site. The search, in r²SCAN, pulled the guest from the low sites in many directions, ran elastic bands between some of them, converged the saddles that mattered, and relaxed to both sides of each. The other methods were run only at the first site and r²SCAN's one or two highest tops, so they can miss their own highest. It's that atom's own barrier, with no field and no other defect. The charge is the whole cell's, and the barrier has no correction for its images. The film's strain energy is that of its atoms as they stand, with the guest taken away, over the untouched film. Its lasting change compares the last site with the first, each emptied and relaxed. Two of the film's atoms count as bonded up to 0.33 Å over their covalent radii's sum, unless both are Si, Ge, B or P and they share two or more N, O or C neighbours. A bond is listed as broken or made only if their distance also changes by over 0.5 Å, and a metal's contacts with metals, Si or Ge aren't listed.", "this_charge's_mean_energy_over_the_stablest_at_mid-gap_eV": {"r²SCAN": 0.0, "HSE06": 0.0}, "methods_spread_percent_of_r²SCAN's": 17, "methods_agree_on_the_cells'_order": true, "by_cell": {"cell 1": {"search": "283 pulls (75 of them drawing together atoms of the film that had lost a bond) and 14 bands met 110 sites and 23 converged saddles, in 19,290 force calls, of which the last 7,765 gained little or nothing.", "r²SCAN": {"lowest_site": {"film's_bonds_changed": {"broken": {"B–N": 4}, "made": {"B–N": 4}}, "neighbours_Å": "B 2.51, N 2.55, N 2.59, N 2.62, N 2.77, N 2.82, N 2.85, B 2.89", "guest's_Bader_charge_e": 1.88, "cell's_moment_μB": 0, "highest_filled_level": {"over_the_film's_valence_edge_eV": 0.37, "share_on_the_guest": 0.18}, "film's_strain_energy_eV": 1.84, "atoms_within_3.6_Å_of_the_guest_xyz": "B -0.37 1.93 -1.56; N -1.19 -2.25 0.21; N -1.31 2.20 -0.39; N -2.06 -0.32 1.60; N 0.55 -2.19 -1.60; N 2.40 -1.08 1.00; N -1.27 -1.21 -2.24; B 0.13 -1.24 -2.61; B -1.96 -1.82 1.30; B -1.02 -2.48 -1.34; B 2.19 -0.16 2.21; B 1.98 -2.39 0.51; B -2.74 1.91 -0.48; N -3.31 0.51 -0.46; B -3.34 -0.11 0.83; B -1.60 -0.42 3.03; B -0.37 -3.38 0.72; N 0.96 -3.18 1.15; N 2.54 1.26 2.12"}, "highest_top": {"distance_from_the_lowest_site_Å": 8.9, "film's_bonds_changed_since_then": {"broken": {"B–N": 1}, "made": {"B–N": 2}}, "neighbours_Å": "B 2.78, N 2.79, N 2.81, N 2.82, N 2.86, B 2.91, N 3.01, N 3.14", "guest's_Bader_charge_e": 1.73, "cell's_moment_μB": 0.0, "guest's_Hirshfeld_moment_μB": 0.13, "highest_filled_level": {"over_the_film's_valence_edge_eV": 1.48, "share_on_the_guest": 0.3}, "film's_strain_energy_eV": 2.1, "atoms_within_3.6_Å_of_the_guest_xyz": "B 1.91 1.31 1.53; N 2.63 0.26 0.89; N 0.77 1.43 -2.28; N 0.89 0.90 2.52; N -2.61 0.21 1.14; B -2.87 -0.50 -0.08; B 2.42 -1.18 1.14; B 0.31 0.21 -2.93; N -1.41 2.25 -1.42; B 0.73 -0.50 2.92; N -1.10 0.04 -2.93; N -1.24 -2.34 1.68; B 2.12 1.53 -1.77; N 1.59 -1.49 2.35; N 2.82 0.31 -1.58; B -2.11 1.10 -2.23; B -0.17 2.53 -2.08; N -3.02 0.23 -1.32; N -1.94 2.61 1.00; B 2.43 -0.87 -2.27; B -1.49 -1.39 2.78; N 1.82 2.76 1.18; B 3.51 0.41 -0.28; B -3.00 1.63 1.07; N 1.33 -0.77 -3.25"}, "hops": [{"top_eV": 3.37, "neighbours_at_the_top_Å": "B 2.64, B 2.76, B 2.77, N 2.78, N 2.89, N 2.89, N 3.26", "next_site_eV": 3.05, "neighbours_there_Å": "N 2.71, N 2.80, N 2.88, N 2.90, B 2.95, N 3.02, B 3.07, N 3.10, N 3.18", "guest_moves_Å": 5.6, "film's_largest_move_Å": 0.9, "lesser_sites_passed": 2}, {"top_eV": 3.11, "neighbours_at_the_top_Å": "N 2.35, B 2.63, N 2.67, B 2.69, N 2.75", "next_site_eV": 2.74, "neighbours_there_Å": "N 2.53, N 2.54, B 2.61, N 2.65, N 2.68, N 2.71, B 2.77, B 2.77, N 3.14", "guest_moves_Å": 3.1, "film's_largest_move_Å": 0.9, "lesser_sites_passed": 2}, {"top_eV": 4.43, "neighbours_at_the_top_Å": "B 2.78, N 2.79, N 2.81, N 2.82, N 2.86, B 2.91, N 3.01, N 3.14", "next_site_eV": 3.85, "neighbours_there_Å": "B 2.43, N 2.53, N 2.68, B 2.77, N 2.81, N 2.86, N 2.88, N 3.08, N 3.27", "guest_moves_Å": 3.6, "film's_largest_move_Å": 0.2, "lesser_sites_passed": 1}, {"top_eV": 3.36, "neighbours_at_the_top_Å": "N 2.58, N 2.60, B 2.62, N 2.67, N 2.70, N 2.80", "next_site_eV": 3.76, "neighbours_there_Å": "N 2.50, N 2.61, B 2.63, N 2.63, N 2.77, N 2.77", "guest_moves_Å": 0.6, "film's_largest_move_Å": 0.4}, {"top_eV": 4.04, "neighbours_at_the_top_Å": "N 2.59, B 2.59, N 2.60, N 2.65, N 2.72, N 2.72, N 2.74", "next_site_eV": 3.68, "neighbours_there_Å": "N 2.59, B 2.59, N 2.65, N 2.69, N 2.73, N 2.79", "guest_moves_Å": 0.4, "film's_largest_move_Å": 1.0, "lesser_sites_passed": 1}, {"top_eV": 3.51, "neighbours_at_the_top_Å": "N 2.48, N 2.50, N 2.52, N 2.62, N 2.62, B 2.65, B 3.34", "next_site_eV": 3.34, "neighbours_there_Å": "N 2.42, B 2.45, N 2.47, N 2.54, B 2.61, N 2.65, N 2.81, N 3.11", "guest_moves_Å": 1.3, "film's_largest_move_Å": 0.5}], "film's_bonds_changed_at_the_end": {"broken": {"B–N": 1}, "made": {"B–N": 3, "B–B": 1}}, "lasting_change_in_the_film_eV": 0.29}}, "cell 2": {"search": "3 paths that a learned potential proposed, 238 pulls (20 of them drawing together atoms of the film that had lost a bond) and 6 bands met 56 sites and 17 converged saddles, in 12,403 force calls, of which the last 7,610 gained little or nothing.", "r²SCAN": {"lowest_site": {"film's_bonds_changed": {"broken": {"B–N": 2}, "made": {"B–N": 2}}, "neighbours_Å": "N 2.29, N 2.37, N 2.65, N 2.67, N 2.80", "guest's_Bader_charge_e": 2.06, "cell's_moment_μB": 0, "film's_strain_energy_eV": 2.14, "atoms_within_3.6_Å_of_the_guest_xyz": "N 0.16 -0.10 -2.28; N 2.12 -0.50 -0.94; N 1.51 0.14 2.17; N -1.41 1.64 -1.57; N 0.29 -2.48 1.26; B 1.70 -0.13 -2.37; B -0.64 1.00 -2.67; B -0.34 -2.98 0.07; B -0.79 2.86 -1.00; B -0.54 -2.08 2.39; N -1.71 -2.72 -0.15; B 0.51 -0.01 3.25; B 3.04 -1.25 -0.31; B -2.85 1.32 -1.46; B 2.42 -1.03 2.29; B 2.44 1.29 2.16; B 0.42 -1.16 -3.35; B -2.50 -2.36 0.98; N 2.72 -2.00 1.20"}, "highest_top": {"distance_from_the_lowest_site_Å": 8.8, "film's_bonds_changed_since_then": {"broken": {"B–N": 1}, "made": {"B–N": 2, "B–B": 1}}, "neighbours_Å": "N 2.44, B 2.47, N 2.51, N 2.55, B 2.60, N 2.61, N 2.75, N 2.84, B 3.23, N 3.24", "guest's_Bader_charge_e": 1.99, "cell's_moment_μB": 0, "lowest_empty_level": {"over_the_film's_valence_edge_eV": 1.33, "share_on_the_guest": 0.32}, "film's_strain_energy_eV": 4.05, "atoms_within_3.6_Å_of_the_guest_xyz": "N -0.28 -1.27 -2.07; B 0.53 0.07 -2.41; N 1.87 0.28 -1.65; N -0.44 1.32 2.14; B -1.39 0.11 2.20; N -0.65 -1.14 2.26; N -2.52 -0.69 -0.86; B -1.59 -1.68 -1.53; B 1.05 1.32 2.20; N 1.69 0.00 2.28; N -2.66 0.19 1.55; B 2.56 1.46 -1.07; B 0.59 -0.74 3.00; B -1.05 2.53 1.56; N -0.21 1.01 -3.02; B 1.12 2.99 0.49; N 1.61 2.67 -0.85; B -1.08 -2.48 1.85; N -0.32 -3.22 0.84; B -3.29 -0.77 0.52; N 1.79 2.44 1.71; N -0.33 3.42 0.67"}, "hops": [{"top_eV": 2.99, "top_is": "the highest point of a pull or a band, as no saddle converged", "neighbours_at_the_top_Å": "N 2.36, N 2.54, N 2.54, N 2.73, N 3.27, B 3.33, B 3.40", "next_site_eV": 1.23, "neighbours_there_Å": "N 2.51, N 2.60, N 2.67, N 2.68, N 2.71, N 2.96, N 3.14, N 3.25", "guest_moves_Å": 2.9, "film's_largest_move_Å": 1.0, "lesser_sites_passed": 1}, {"top_eV": 2.48, "neighbours_at_the_top_Å": "N 2.52, N 2.56, B 2.61, B 2.71, N 2.80, B 2.86", "next_site_eV": 0.53, "neighbours_there_Å": "N 2.42, N 2.43, N 2.61, N 2.64, N 2.88, N 2.93, B 2.93, N 2.96, N 3.03", "guest_moves_Å": 4.2, "film's_largest_move_Å": 0.3}, {"top_eV": 2.45, "neighbours_at_the_top_Å": "N 2.30, B 2.50, N 2.54, N 2.70, N 2.74", "next_site_eV": 0.38, "neighbours_there_Å": "N 2.45, N 2.57, B 2.72, N 2.80, B 2.85, N 2.85, N 2.97, N 3.02, N 3.03, N 3.14", "guest_moves_Å": 5.4, "film's_largest_move_Å": 0.9}, {"top_eV": 3.67, "top_is": "the highest point of a pull or a band, as no saddle converged", "neighbours_at_the_top_Å": "N 2.50, N 2.54, B 2.59, N 2.60, N 2.61, N 2.64, B 2.73", "next_site_eV": 0.3, "neighbours_there_Å": "N 2.34, N 2.62, N 2.67, N 2.74, N 2.75, B 2.77, N 2.85, N 3.08", "guest_moves_Å": 0.6, "film's_largest_move_Å": 0.6, "lesser_sites_passed": 1}, {"top_eV": 3.9, "neighbours_at_the_top_Å": "N 2.44, B 2.47, N 2.51, N 2.55, B 2.60, N 2.61, N 2.75, N 2.84, B 3.23, N 3.24", "next_site_eV": 1.16, "neighbours_there_Å": "N 2.54, N 2.57, N 2.59, N 2.73, N 2.77, N 2.87, N 3.04", "guest_moves_Å": 6.7, "film's_largest_move_Å": 0.8, "lesser_sites_passed": 1}], "film's_bonds_changed_at_the_end": {"broken": {"B–N": 1}, "made": {"B–N": 2, "B–B": 1}}, "lasting_change_in_the_film_eV": 0.3}}, "cell 3": {"search": "5 paths that a learned potential proposed, 450 pulls (111 of them drawing together atoms of the film that had lost a bond) and 10 bands met 167 sites and 44 converged saddles, in 30,441 force calls, of which the last 7,288 gained little or nothing.", "r²SCAN": {"lowest_site": {"film's_bonds_changed": {"broken": {"B–N": 6}, "made": {"B–N": 8, "B–B": 1}}, "neighbours_Å": "N 2.38, N 2.60, N 2.73, N 2.73, N 2.77, N 2.99, N 3.01", "guest's_Bader_charge_e": 2.12, "cell's_moment_μB": 0, "film's_strain_energy_eV": 1.34, "atoms_within_3.6_Å_of_the_guest_xyz": "N 0.98 2.16 0.20; N 0.47 -1.85 -1.77; N 0.86 -2.50 0.69; N 2.45 -0.51 -1.10; N -1.59 -2.27 0.09; B 0.78 2.55 -1.19; B 2.46 0.93 -1.40; N 1.35 1.60 -2.14; N -2.36 -0.46 1.81; B -0.54 -2.78 1.02; B 1.02 -2.79 -0.76; B 1.79 -1.27 -2.13; B -2.59 -1.70 1.04; B 1.23 3.12 1.27"}, "highest_top": {"distance_from_the_lowest_site_Å": 8.5, "film's_bonds_changed_since_then": {"broken": {"B–N": 3}, "made": {"B–N": 3}}, "neighbours_Å": "N 2.22, N 2.44, N 2.61", "guest's_Bader_charge_e": 1.98, "cell's_moment_μB": 0, "film's_strain_energy_eV": 2.05, "atoms_within_3.6_Å_of_the_guest_xyz": "N 1.50 1.14 -1.17; N -1.60 0.84 1.64; N 0.42 -2.18 -1.38; B 2.59 0.47 -0.59; B -0.94 2.11 1.46; B -2.68 0.36 0.72; B 0.18 -2.83 -0.03; B 1.64 -1.41 -1.83; N 2.61 -0.98 -0.79; N 0.43 2.21 1.83; N -2.81 -1.10 0.87; B 1.06 1.98 -2.21; N -1.12 -2.93 0.55; B -1.35 0.18 2.93; B -2.40 -2.27 0.08; N 0.05 1.39 -3.08; N -3.16 1.32 -0.19; N 3.28 1.06 0.48; N 1.35 -3.15 0.77; N -1.49 3.10 0.70"}, "hops": [{"top_eV": 0.94, "neighbours_at_the_top_Å": "N 2.51, N 2.56, N 2.58, N 2.65, N 2.71, N 3.00", "next_site_eV": 0.41, "neighbours_there_Å": "N 2.49, N 2.57, N 2.63, N 2.66, N 2.69, N 2.96", "guest_moves_Å": 0.2, "film's_largest_move_Å": 1.0}, {"top_eV": 1.42, "neighbours_at_the_top_Å": "N 2.29, N 2.44, N 2.68", "next_site_eV": 0.92, "neighbours_there_Å": "N 2.47, N 2.48, N 2.53, N 2.91, N 2.92, N 3.02", "guest_moves_Å": 3.1, "film's_largest_move_Å": 0.6}, {"top_eV": 3.74, "neighbours_at_the_top_Å": "N 2.22, N 2.44, N 2.61", "next_site_eV": 2.39, "neighbours_there_Å": "N 2.62, N 2.62, B 2.62, N 2.67, N 2.70, N 2.71, N 2.82, N 3.05", "guest_moves_Å": 7.5, "film's_largest_move_Å": 0.9, "lesser_sites_passed": 2}], "film's_bonds_changed_at_the_end": {"broken": {"B–N": 2}, "made": {"B–N": 3}}, "lasting_change_in_the_film_eV": 1.27}}}, "doubts": ["Some of these results are doubtful; see the notes after them."], "notes_on_the_results": {"doubts": ["At the highest top in cell 1, in r²SCAN, r²SCAN+rVV10, HSE06 and DD-PBE0, an electron lies in the film, away from the guest.", "At the highest top in cell 1, the state in DD-PBE0 has opposite spins on different atoms, but the structure was found without spin.", "In cell 3 the guest leaves the film damaged, so a lower way probably exists, which may be a collective one."]}, "run_times": ["further relaxations at one charge, in r²SCAN at the searches' cutoff, in our DFT code, 3 runs (133 atoms): 880 to 1,976 s each on 8 vCPUs (AMD EPYC).", "a stretch of the search for hops, in r²SCAN at the searches' cutoff, in our DFT code, 3 runs (133 atoms): 4,252 to 6,129 s each on 8 vCPUs (AMD EPYC).", "searches for saddles and their ends with a learned potential, and not DFT, 6 runs (133 atoms): 193 to 589 s each on one shared H100.", "a stretch of the search for hops, in r²SCAN at the searches' cutoff, in our DFT code, 11 runs (133 atoms): 2,067 to 8,455 s each on 16 vCPUs (AMD EPYC, AMD EPYC 9755, Intel Xeon).", "bands that could complete a lower chain, in r²SCAN at the searches' cutoff, in our DFT code, 2 runs (133 atoms): 25 to 83 s each on one H100.", "single points in r²SCAN, with the search for lower states, in our DFT code, 11 runs (132 to 133 atoms): 82 to 705 s each on 8 vCPUs (AMD EPYC, AMD EPYC 9755, Intel Xeon).", "single points in r²SCAN, then r²SCAN+rVV10, then PBEsol, with the search for lower states, in our DFT code, 6 runs (133 atoms): 86 to 614 s each on 8 vCPUs (AMD EPYC, AMD EPYC 9755, Intel Xeon).", "single points in HSE06, then DD-PBE0, with the search for lower states, in our DFT code, 3 runs (133 atoms): 24 to 38 s each on one H100.", "relaxations of the film with the guest taken out, in r²SCAN at the searches' cutoff, in our DFT code, 3 runs (132 atoms): 852 to 1,041 s each on 4 vCPUs (Intel Xeon).", "saddles from proposed paths, in r²SCAN at the searches' cutoff, in our DFT code, 2 runs (133 atoms): 1,868 to 3,056 s each on 8 vCPUs (AMD EPYC).", "single points in HSE06, then DD-PBE0, with the search for lower states, in our DFT code, 3 runs (133 atoms): 310 to 817 s each on 16 vCPUs (AMD EPYC, Intel Xeon)."]}